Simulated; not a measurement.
{"formula": "V8Cr", "space_group": "I4/mmm", "property": "electron–phonon coupling and superconductivity", "method": {"name": "An attempt at harmonic phonons and their coupling to the electrons by linear response in r²SCAN, without spin–orbit coupling", "program": "dft", "known_error": "In our tests, several metals that have been made had an imaginary phonon in PBEsol, and of the 48 that didn't, three had one in r²SCAN."}, "notes": ["The run wasn't on the structure given, but on the one to which it relaxes again in r²SCAN without moments.", "The remaining notes are on the crystal's structure and ground state.", "r²SCAN puts the magnetic metals Cr, Fe and Co too low in energy beside many of their compounds, so one that has been made can seem unstable, most of all where that element is among its competing phases."], "caution": "The crystal's structure or ground state is in some doubt; see the notes after the results.", "values": {"electron_phonon_coupling_lambda": null, "superconducting_temperature_K": null}, "structure": {"cell": {"a": 8.938, "c": 2.962}, "sites": [["V", "8h", 0.338, 0.338, 0], ["V", "8i", 0.3332, 0, 0], ["Cr", "2a", 0, 0, 0]], "relaxed_in": "r²SCAN", "starting_structure": "a calculated one from the Alexandria database"}, "ground_state": {"method": "r²SCAN", "program": "dft", "energy_above_hull_meV_per_atom": 10, "magnetic_order": "antiferromagnetic"}, "notes_on_the_results": {"notes": ["No value is given. The ground state has moments, which a run in PBEsol didn't keep, and this calculation is of the crystal without them.", "In r²SCAN it has an imaginary harmonic phonon, of 5.1i meV at q = (1, 0, 0) in the reciprocal axes of the cell that is given. The crystal may distort, or be held by its atoms' own motion, or the functional may be wrong. In that phonon, V has 100% of the atoms' mean square displacement. That displacement is 100% in the plane of a and b. Of the mean square motion between V and its nearest neighbours (V and Cr), 28% is along the bonds and the rest across them.", "The remaining notes are on the crystal's structure and ground state.", "DFT often gives a metal weak moments that the real one lacks, so this one's may not be real.", "In its magnetic order, a distortion strains the crystal by up to 2.1% and shifts atoms by up to 0.02 Å, which is averaged out in the structure that is given."]}, "run_times": {"this_property": ["r²SCAN single point, 2 runs (9 atoms): 6 s (81 k-points) and 20 s (768 k-points) on 4 vCPUs (Intel Xeon).", "r²SCAN relaxation (9 atoms, 375 k-points, 7 steps): 26 s on 4 vCPUs (Intel Xeon).", "r²SCAN DFPT electron–phonon coupling with its ground state, Boltzmann resistivity and Eliashberg equations, stopped early after an imaginary phonon (9 atoms, 192 k-points, 24-point q-mesh): 2.4 min on 60 vCPUs (Intel Xeon).", "Together these used 2.4 vCPU-hours."]}}